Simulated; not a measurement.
{"formula": "Y3Ge5", "space_group": "Fdd2", "property": "electron–phonon coupling and superconductivity", "method": {"name": "Harmonic phonons and their coupling to the electrons by linear response in r²SCAN, without spin–orbit coupling, and then the isotropic Eliashberg equations, with an assumed μ* of 0.13, the conventional value (arXiv:cond-mat/9604124), which we take at the phonons' root mean square energy", "program": "dft", "known_error": "In our tests on 39 superconductors it gave 0.3 to 5.5 times the measured transition temperature, and typically 1.3 times, on 20 its λ was typically 1.5 times the value inferred from experiment, and a few metals that hardly superconduct, or don't, got transitions of up to 12 K."}, "notes": ["The mesh of phonons stands for a supercell 11 Å wide. The electrons' smearing of 0.4 eV, with which the phonons were calculated, can hide a weak charge-density wave. For the sums over the Fermi surface, the phonons and their coupling were interpolated onto a much denser mesh.", "Our own script gets the gap at 0 K, which is Δ and not 2Δ, from the isotropic transition by Mitrović's fit, the coherence length from that gap, and the penetration depth from λ and the plasma energy, as means over directions for a crystal without defects."], "caution": "Some of these results are doubtful; see the notes after them.", "values": {"electron_phonon_coupling_lambda": 0.83, "lambda_by_the_element_that_moves": {"Y": 0.23, "Ge": 0.6}, "three_lowest_branches_share_of_lambda_percent": 30, "most_strongly_coupled_share_of_the_zone_that_gives_half_of_lambda_percent": 42, "superconducting_temperature_K": 4.8, "superconducting_temperature_at_other_mu_star_K": {"0.10": 6.1, "0.16": 3.7}, "superconducting_temperature_anisotropic_K": 5.4, "superconducting_temperature_by_mcmillans_formula_K": 5.2, "superconducting_temperature_by_allen_and_dynes_formula_K": 5.4, "superconducting_gap_meV": 0.77, "gap_spread_percent": 65, "london_penetration_depth_nm": 100, "coherence_length_nm": 57, "sommerfeld_coefficient_with_phonon_enhancement_mJ_per_K2_per_mol_of_formula_units": 14, "states_of_both_spins_at_fermi_level_per_eV_per_atom": 0.4, "plasma_energy_eV": 2.6, "root_mean_square_fermi_speed_1e6_m_per_s": 0.38, "coupling_weighted_logarithmic_mean_phonon_energy_meV": 11, "coupling_weighted_root_mean_square_phonon_energy_meV": 14, "lambda_times_mean_square_phonon_energy_meV2": 170, "phonon_energy_below_which_half_of_lambda_lies_meV": 10, "highest_phonon_energy_meV": 28}, "structure": {"cell": {"a": 5.77, "b": 17.351, "c": 13.749}, "sites": [["Y", "8a", 0, 0, 0], ["Y", "16b", 0.0115, 0.1674, 0.5075], ["Ge", "8a", 0, 0, 0.4439], ["Ge", "16b", -0.0021, 0.1627, 0.0865], ["Ge", "16b", 0.0573, 0.1846, 0.9057]], "relaxed_in": "r²SCAN", "starting_structure": "a calculated one from the Materials Project"}, "ground_state": {"method": "r²SCAN", "program": "dft", "energy_above_hull_meV_per_atom": 0, "magnetic_order": "none"}, "notes_on_the_results": {"notes": ["The density of states is averaged over much less than 0.1 eV, and a mean over that range differs from it.", "The anisotropic transition temperature is from equations that let the gap vary over the Fermi surface, and follow the density of states away from the Fermi level. At a quarter of that temperature, the middle 90% of the states at the Fermi level have gaps of 0.56 to 1.08 meV, a spread of 65% of their mean.", "With an eighth of the points on the mesh for the Fermi surface, λ comes out 2% higher, and the transition 0.3 K higher. The full mesh's density of states is within 3% of the converged one. The phonons' own mesh wasn't refined. The phonons were calculated directly at none of the wavevectors that would double the primitive cell, so an instability there could be missed.", "The remaining notes are on the crystal's structure and ground state.", "Learned potentials relaxed some other structures of this formula and put them higher, and DFT didn't calculate them, so one may still be lower."]}, "run_times": {"this_property": ["r²SCAN single point (16 atoms, 24 k-points): 21 s on 4 vCPUs (Intel Xeon).", "r²SCAN single point (16 atoms, 324 k-points): 22 s on 16 vCPUs (AMD EPYC).", "r²SCAN relaxation (16 atoms, 160 k-points, 2 steps): 17 s on 16 vCPUs (AMD EPYC).", "r²SCAN DFPT electron–phonon coupling with its ground state, Boltzmann resistivity and Eliashberg equations (16 atoms, 81 k-points, 3-point q-mesh, 1,536-point fine k- and q-mesh): 4.2 h on 60 vCPUs (Intel Xeon).", "Together these used 254 vCPU-hours."]}}